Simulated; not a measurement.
{"formula": "Pd2Ga", "space_group": "Pnma", "property": "relaxed structure and ground state", "method": {"name": "r²SCAN+rVV10", "program": "dft", "in_general": "The crystal is relaxed with density functional theory in a plane-wave PAW code, using r²SCAN+rVV10, with spin. That is r²SCAN, a meta-GGA functional, with the nonlocal rVV10 term for dispersion forces. DFT starts from a learned potential's guess (PET-MAD or PET-OMat) where that lies near the starting structure, and from the starting structure too where the guess goes far. A few collinear magnetic orders are tried wherever a moment survives, and the relaxation keeps the starting symmetry unless such an order lowers it. All this is at 0 K, for perfectly ordered crystals, without zero-point energy, spin–orbit coupling or a Hubbard U."}, "structure": {"cell": {"a": 5.498, "b": 4.046, "c": 7.769}, "sites": [["Pd", "4c", 0.0413, 0.25, 0.2081], ["Pd", "4c", 0.1639, 0.25, 0.5664], ["Ga", "4c", 0.2043, 0.25, 0.8924]], "relaxed_in": "r²SCAN+rVV10", "starting_structure": "a measured one from the Crystallography Open Database", "before_relaxation": {"space_group": "Pnma", "cell": {"a": 5.483, "b": 4.056, "c": 7.786}, "sites": [["Pd", "4c", 0.0429, 0.25, 0.2106], ["Pd", "4c", 0.1651, 0.25, 0.5666], ["Ga", "4c", 0.2016, 0.25, 0.8932]]}}, "values": {"volume_Å3_per_atom": 14.4, "density_g_per_cm3": 10.86, "formation_energy_eV_per_atom": -0.656, "cohesive_energy_eV_per_atom": 4.63, "band_gap_eV": 0.0, "magnetic_order": "none"}, "measured": ["Measured at 295 K: a = 5.483 Å, b = 4.056 Å and c = 7.786 Å (Kovnir et al., Zeitschrift für Kristallographie - New Crystal Structures 223, 7, 2008; COD 8102983). The relaxed volume is 0.2% smaller. In the measured cell, the relaxed fractional coordinates put every atom within 0.03 Å of its measured place."], "notes_on_the_results": {"notes": ["Relaxed Pd₂Ga: space group Pnma, 12 atoms in the primitive cell, 14.40 Å³ per atom, 10.86 g/cm³", "Neighbours: Pd1 has 5 Ga (2 at 2.55, 1 at 2.61 and 2 at 2.85 Å) and 8 Pd at 2.82 to 2.98 Å. Pd2 has 5 Ga (3 at 2.54, 1 at 2.55 and 1 at 2.99 Å) and 8 Pd at 2.82 to 2.98 Å. Ga has 10 Pd at 2.54 to 2.99 Å. The shortest Ga–Ga distance is 3.45 Å.", "Formation energy: −0.656 eV per atom, from fcc Pd (space group Fm-3m, ferromagnetic in r²SCAN+rVV10, unlike the real metal; the moments lower it by about 10 meV per atom) and α-Ga (space group Cmce).", "Magnetism: no moments. No lower state came from starting with parallel spins.", "Band gap (r²SCAN+rVV10): none, so it is a metal. The density of states at the Fermi level, averaged over about 0.1 eV, is 0.40 per eV per atom."]}, "run_times": {"this_calculation": ["r²SCAN+rVV10 single point, 2 runs (12 atoms): 7 s (200 k-points, light settings) and 9 s (48 k-points, spin-polarised) on 4 vCPUs (AMD EPYC).", "r²SCAN+rVV10 single point, 3 runs (12 atoms): from 7 s to 7 s (both of those: 200 k-points, spin-polarised, light settings) on 16 vCPUs (AMD EPYC), summing to 21 s.", "r²SCAN+rVV10 relaxation, 2 runs (12 atoms, 5 steps): 8 s (210 k-points) and 15 s (480 k-points) on 16 vCPUs (AMD EPYC).", "r²SCAN+rVV10 single point with band energies (12 atoms, 280 k-points, bands at 240 k-points): 9 s on 16 vCPUs (AMD EPYC).", "Together these used 15 vCPU-minutes."]}}